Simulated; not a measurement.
{"formula": "RuPt5", "space_group": "P4/mmm", "property": "optical response and colour of a metal", "method": {"name": "r²SCAN", "program": "dft", "known_error": "In our tests on 21 metals, its reflectance near 633 nm missed the measured one by 4 percentage points in the median, but by 19 to 28 in copper, TiN and AuAl₂, and in an earlier test by 38 in VN."}, "notes": ["The spectrum is that of independent particles, without local fields or spin–orbit coupling. The free electrons' damping isn't calculated, but taken as 0.1 eV. The transitions between bands are smeared by 0.1 eV, and their lifetimes, which would smooth peaks and dips, are left out.", "A reflectance is a flat surface's at normal incidence, and the colour is that of its mirror reflection in daylight. They and ε are means over polarisations. The film is free-standing and has that mean ε, and the sunlight is AM1.5G. The sphere is far smaller than the wavelength, and a value for a range is a mean over photon energy.", "The lowest plasmon is taken as the first energy at which ε₁ rises through zero with an ε₂ under 2, or under 5 if that zero is sharp."], "structure": {"cell": {"a": 2.754, "c": 11.849}, "sites": [["Ru", "1a", 0, 0, 0], ["Pt", "1d", 0.5, 0.5, 0.5], ["Pt", "2g", 0, 0, 0.3292], ["Pt", "2h", 0.5, 0.5, 0.1571]], "relaxed_in": "r²SCAN", "starting_structure": "a calculated one from the Alexandria database"}, "values": {"unscreened_plasma_energy_of_free_electrons_eV": 6.69, "least_unscreened_plasma_energy_over_polarisations_eV": 5.72, "polarisation_of_plasmon_and_onset": "across c", "lowest_plasmon_eV": null, "interband_onset_eV": null, "reflectance_percent": {"450 nm": 72, "550 nm": 77, "633 nm": 78, "650 nm": 79}, "permittivity_at_633_nm": {"ε1": -26, "ε2": 25}, "interband_ε2": {"0.5 eV": 269, "0.75 eV": 129, "1 eV": 63, "1.25 eV": 41, "1.5 eV": 31, "2 eV": 24, "3 eV": 13, "5 eV": 4.6}, "plasmonic_quality_−ε1/ε2_at_633_nm": 1.0, "colour_CIELAB": {"L*": 90, "a*": 0, "b*": 4, "C*": 4}, "sunlight_absorbed_by_an_opaque_piece_percent": 19, "daylight_through_a_10_nm_film_percent": 15, "width_of_hyperbolic_range_eV": 0.0, "absorption_of_a_small_sphere_in_water_um2_per_um3": {"400 to 700 nm": 9.5, "700 to 1350 nm": 1.6}, "mean_interband_ε2_from_800_to_2500_nm": 91}, "ground_state": {"method": "r²SCAN", "program": "dft", "energy_above_hull_meV_per_atom": 6, "magnetic_order": "none"}, "notes_on_the_results": {"notes": ["The free electrons' plasma energy is 6.69 eV (7.1 across c and 5.7 along c). The plasmon is given for light polarised across c, where the crystal conducts best. That polarisation's ε₁ first rises through zero at 6.70 eV, but with an ε₂ of 3.4 that is too damped to count as a plasmon. With such a loss a zero counts only if its width is under a fifth of its energy, and this one's width is 2.95 eV. That polarisation has no plasmon up to 24 eV.", "For light polarised across c, the ε₂ of the transitions between bands is already over 1 at 0.3 eV, the lowest energy that is looked at, so no onset is given.", "The absorption of a small sphere of it in water has no strong, clear peak between 0.5 and 5 eV, but rises to 113 μm² per μm³ by 5 eV. The sphere's plasmon needs ε₁ near −3.5 and a small ε₂."]}, "run_times": {"this_property": ["r²SCAN single point with independent-particle optics (6 atoms, 676 k-points, 338-point k-mesh for the optics, 114 bands, k·p interpolation between the k-points): 1.7 min on 4 vCPUs (AMD EPYC)."]}}